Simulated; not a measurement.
{"formula": "LaLuO2", "space_group": "R-3m", "property": "plasma frequency and Fermi velocity", "method": {"name": "r²SCAN", "program": "The DFT code and BoltzTraP2 26.3.1", "known_error": "In our tests on 28 metals, its plasma frequencies missed the measured ones by 13% in the median and were mostly too high, most of all in the magnets Fe and FeSn, at 1.7 and 2.6 times the measured."}, "notes": ["BoltzTraP2 interpolated the bands from 1030 irreducible k-points. The sums over the Fermi surface are at 300 K, without spin–orbit coupling. The plasma frequency is Drude's, unscreened. All electrons are taken to have one mean free path λ, which isn't calculated. Correlations that make electrons heavier are left out."], "values": {"plasma_frequency_eV": 3.24, "rms_fermi_velocity_1e5_m_per_s": 6.15, "resistivity_times_mean_free_path_1e-16_ohm_m2": 30.3, "lowest_plasma_frequency_eV": 1.53, "highest_plasma_frequency_eV": 3.81, "resistivity_times_mean_free_path_along_best_axis_1e-16_ohm_m2": 22.0, "resistivity_times_mean_free_path_along_worst_axis_1e-16_ohm_m2": 123}, "structure": {"cell": {"a": 3.396, "c": 18.075}, "sites": [["La", "3a", 0, 0, 0], ["Lu", "3b", 0, 0, 0.5], ["O", "6c", 0, 0, 0.229]], "relaxed_in": "r²SCAN", "starting_structure": "a calculated one from the Alexandria database"}, "ground_state": {"method": "r²SCAN", "program": "dft", "energy_above_hull_meV_per_atom": 65, "magnetic_order": "none"}, "notes_on_the_results": {"notes": ["The plasma frequency is 3.81 eV in the ab plane and 1.53 along c, with a root mean square of 3.24. On their own k-mesh, these sums have 0.16 states per eV and atom at the Fermi level.", "The resistivity times λ is 22.0 × 10⁻¹⁶ Ω m² in the ab plane and 123 along c, with a harmonic mean of 30.3."]}, "run_times": {"this_property": ["r²SCAN single point with band energies, 4 runs (4 atoms, 864 k-points): from 11 s (bands at 144 k-points) to 14 s (bands at 320 k-points) on 4 vCPUs (AMD EPYC), summing to 49 s.", "r²SCAN single point with band energies (4 atoms, 864 k-points, bands at 1,030 k-points): 7 s on 16 vCPUs (AMD EPYC).", "BoltzTraP2, band interpolation and Boltzmann transport, 3 runs (4 atoms, 2 bands): from 5 s (144 irreducible k-points) to 9 s (1,030 irreducible k-points) on 4 vCPUs (AMD EPYC), summing to 19 s.", "Together these used 6.4 vCPU-minutes."]}}